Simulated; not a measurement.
{"formula": "Sn3GeS6", "space_group": "P2_1/m", "property": "relaxed structure and formation energy", "method": {"name": "r²SCAN+rVV10", "program": "dft", "known_error": "On crystals of molecules or chains in our tests, it missed measured formation enthalpies by 0.07 eV per atom and volumes by 3% on average. Its competing phases and elements may have used any of our builds. Put on one zero, their energies agreed within 0.13 meV per atom in nine of ten, but about one magnetic run in fifty ended in another state."}, "notes": ["A learned potential took the relaxation's first steps, and DFT finished it. No distortion of lower symmetry was looked for, except any that an order of spins or orbitals brings, so the crystal may be unstable against one.", "The values with spin–orbit coupling rest on a further run, with no atom moved. All the others leave it out.", "The hull is built from a list of measured and predicted phases of these elements, in the same method. Most of those were relaxed by a learned potential and then loosely by DFT, which in a few left the potential's cell as it was.", "A label such as Sn1 counts that element's sites, in the structure's order.", "The formation energy is relative to grey Sn, diamond Ge and orthorhombic S₈.", "Our list of phases has no other structure of this formula, so none was compared."], "caution": "Some of these results are doubtful; see the notes after them.", "structure": {"cell": {"a": 11.381, "b": 3.652, "c": 11.898, "beta": 106.43}, "sites": [["Sn", "2e", 0.0461, 0.25, 0.3504], ["Sn", "2e", 0.4112, 0.25, 0.8752], ["Sn", "2e", 0.6516, 0.25, 0.5501], ["Ge", "2e", 0.8622, 0.25, 0.9872], ["S", "2e", 0.0314, 0.25, 0.89], ["S", "2e", 0.2641, 0.25, 0.3004], ["S", "2e", 0.4194, 0.25, 0.0909], ["S", "2e", 0.4442, 0.25, 0.6043], ["S", "2e", 0.7364, 0.25, 0.1943], ["S", "2e", 0.8514, 0.25, 0.4945]], "relaxed_in": "r²SCAN+rVV10", "before_relaxation": {"source": "a calculated one from the Alexandria database", "space_group": "P2_1/m", "cell": {"a": 11.532, "b": 3.685, "c": 12.583, "beta": 105.76}, "sites": [["Sn", "2e", 0.0533, 0.25, 0.3555], ["Sn", "2e", 0.4085, 0.25, 0.8844], ["Sn", "2e", 0.6481, 0.25, 0.5474], ["Ge", "2e", 0.8676, 0.25, 0.997], ["S", "2e", 0.0244, 0.25, 0.889], ["S", "2e", 0.2702, 0.25, 0.3097], ["S", "2e", 0.4212, 0.25, 0.0895], ["S", "2e", 0.4422, 0.25, 0.5987], ["S", "2e", 0.7355, 0.25, 0.1889], ["S", "2e", 0.8509, 0.25, 0.4965]]}}, "values": {"formation_energy_eV_per_atom": -0.402, "energy_above_hull_meV_per_atom": 86, "cohesive_energy_eV_per_atom": 3.69, "band_gap_eV": 0.62, "gap_is_direct": false, "least_direct_gap_eV": 0.71, "density_g_per_cm3": 4.35, "volume_Å3_per_atom": 23.71, "magnetic_order": "none", "formation_energy_with_spin_orbit_eV_per_atom": -0.396, "band_gap_with_spin_orbit_eV": 0.62, "least_direct_gap_with_spin_orbit_eV": 0.71, "dimensions_of_bonding": 1, "is_polar": false, "nearest_neighbours_Å": {"Ge–S": 2.44, "Sn–S": 2.46}, "neighbours": {"Sn1": "6 S (3 at 2.62 to 2.71 and 3 at 3.16 to 3.30 Å) [1 more S at 3.49 Å]", "Sn2": "5 S (2 at 2.46, 1 at 2.54 and 2 at 2.60 Å) [SnS₅ square pyramid]", "Sn3": "6 S (3 at 2.54, 2 at 2.60 and 1 at 2.62 Å) [SnS₆ octahedron]", "Ge": "3 S (2 at 2.44 and 1 at 2.51 Å) [GeS₃ trigonal pyramid]", "S1": "3 Ge (2 at 2.44 and 1 at 2.51 Å) and 2 Sn at 3.30 Å", "S2, S3 and S4": "3 Sn at 2.54 to 2.71 Å", "S5": "2 Sn at 2.46 Å (96° apart)", "S6": "4 Sn (1 at 2.54, 2 at 2.62 and 1 at 3.16 Å)"}, "shortest_distances_of_other_pairs_Å": {"Ge–Ge": 3.57, "Sn–Sn": 3.58}, "lowest_mixture_of_other_formulas": [{"formula": "Sn2S3", "space_group": "Pnma", "share_of_atoms": 0.5, "formation_energy_eV_per_atom": -0.523, "structure_is_from": "the Materials Project"}, {"formula": "SnGeS3", "space_group": "P2_1/c", "share_of_atoms": 0.5, "formation_energy_eV_per_atom": -0.454, "structure_is_from": "the Materials Project"}], "energy_above_that_mixture_meV_per_atom": 86}, "notes_on_the_results": {"notes": ["With a gap as narrow as this crystal's, r²SCAN+rVV10 can put the wrong valley lowest, as it does in Ge.", "Through its 6 S, Sn1 shares edges with 6 Sn and 1 Ge, and corners with 1 Sn (Sn–S–Sn 163°) and 4 Ge. Through its 5 S, Sn2 shares edges with 4 Sn. Through its 6 S, Sn3 shares edges with 6 Sn, and a corner with 1 Sn (Sn–S–Sn 163°). Through its 3 S, Ge shares edges with 1 Sn and 2 Ge, and corners with 4 Sn and 2 Ge (Ge–S–Ge 97°).", "The strongest bonds, judged by their lengths, form chains, and the shortest contact between those is Sn–S at 3.16 Å.", "No moments survive from a start with parallel spins.", "The band gap is indirect, from a point near k = (0.46, 0.07, −0.14) to a point near k = (0.5, 0.47, 0). The least direct gap lies at the zone-boundary point k = (0.5, 0, 0). Here k is in the reciprocal axes of the conventional cell.", "At its size, the gap in r²SCAN+rVV10 is typically 20 to 40% too narrow, by our tests, and can be under half the real one."]}, "run_times": {"relaxation_and_ground_state": ["The learned potential PET-MAD, first guess at the structure, which DFT may not use (20 atoms): 12 s on 4 vCPUs (Intel Xeon).", "r²SCAN+rVV10 single point (20 atoms, 24 k-points, spin-polarised): 9 s on 16 vCPUs (AMD EPYC).", "r²SCAN+rVV10 single point (20 atoms, 36 k-points): 20 s on 4 vCPUs (AMD EPYC).", "r²SCAN+rVV10 relaxation, 2 runs (20 atoms): 12 s (90 k-points, 2 steps) and 25 s (42 k-points, 10 steps) on 16 vCPUs (AMD EPYC).", "r²SCAN+rVV10 single point with band energies, 3 runs (20 atoms, 56 k-points): from 15 s (bands at 38 k-points) to 23 s (bands at 110 k-points) on 16 vCPUs (AMD EPYC), summing to 57 s.", "r²SCAN+rVV10+SOC single point with band energies (20 atoms, 36 k-points, bands at 13 k-points): 19 s on 16 vCPUs (AMD EPYC).", "Together these used 35 vCPU-minutes."]}}